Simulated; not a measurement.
{"formula": "BiNi2Te3", "space_group": "P-3m1", "property": "orbital make-up of the electronic states", "method": {"name": "r²SCAN+rVV10, with Löwdin's projections of the states", "program": "our DFT code", "known_error": "In our tests on 61 crystals, our DFT code and VASP agreed within 0.05 eV on a centre and 1 point on a share nine times in ten, but another choice of orbitals often changes a share by 10 to 60% of itself, and typically moves a centre by 0.1 eV, or by 0.3 for an early metal's d and 0.7 for a metal's p."}, "notes": ["Our DFT code projects the states on free atoms' orbitals, made orthogonal by Löwdin's method, and our own script averages over energy, so counts and shares are approximate.", "A shell's centre is the mean energy of the middle 80% of its filled states, over all its element's atoms, and its marks are the means around their 10% and 90% points. Its count includes its share of the bonds, so a formally empty shell has one too.", "Energies are from the Fermi level, and states are counted down to −12 eV, or −17 for Bi 6s, Bi 6p, Te 5s and Te 5p. A shell may have gaps between its marks, so its centre is a mean and needn't be a level. Weight in a distant band can pull a mark far out, and the centre too.", "Densities of states are of both spins, and are converged to about 5%, except beside narrow peaks and in dips. Those at the Fermi level are averaged over about 0.1 eV, so beside a steep edge they take in its tail.", "The rest of the states lies in shells that aren't named, such as most elements' outer s, or in no orbital, as between the atoms. Most metals' empty p shells aren't projected on, so their neighbours' counts and shares take in part of that weight.", "These states are calculated without spin–orbit coupling, which would split Bi 6p and Te 5p."], "values": {"filled_shells": {"Bi 6s": {"electrons_per_atom": 1.9, "centre_eV": -11.05, "lower_mark_eV": -12.7, "upper_mark_eV": -6.5}, "Bi 6p": {"electrons_per_atom": 3.1, "centre_eV": -3.13, "lower_mark_eV": -7.2, "upper_mark_eV": -0.4}, "Ni 3d": {"electrons_per_atom": 8.9, "centre_eV": -2.43, "lower_mark_eV": -3.9, "upper_mark_eV": -1.4}, "Te 5s": {"electrons_per_atom": 1.9, "centre_eV": -11.87, "lower_mark_eV": -13.3, "upper_mark_eV": -7.5}, "Te 5p": {"electrons_per_atom": 4.2, "centre_eV": -3.7, "lower_mark_eV": -6.1, "upper_mark_eV": -1.1}}, "states_at_the_fermi_level_per_eV_per_atom": 0.58, "mean_states_per_eV_per_atom_in_ranges_from_the_fermi_level": {"−1.5 to 0 eV": 0.53, "−0.3 to 0 eV": 0.52, "0 to 0.3 eV": 0.54, "0 to 1.5 eV": 0.57}, "shares_at_the_fermi_level_percent": {"Te 5p": 39, "Ni 3d": 32, "Bi 6p": 21, "Te 5s": 3, "Bi 6s": 1, "the rest": 5}, "states_at_the_fermi_level_per_eV_per_atom_of_its_element": {"Bi 6s": 0.025, "Bi 6p": 0.72, "Ni 3d": 0.56, "Te 5s": 0.037, "Te 5p": 0.46}}, "structure": {"cell": {"a": 7.719, "c": 5.37}, "sites": [["Bi", "2d", "1/3", "2/3", 0.2796], ["Ni", "1a", 0, 0, 0], ["Ni", "3e", 0.5, 0, 0], ["Te", "6i", 0.1714, 0.8286, 0.7654]], "relaxed_in": "r²SCAN+rVV10", "starting_structure": "a calculated one from the Alexandria database"}, "ground_state": {"method": "r²SCAN+rVV10", "program": "our DFT code", "energy_above_hull_meV_per_atom": 16, "magnetic_order": "none"}, "notes_on_the_results": {"notes": ["Within 1.5 eV of the Fermi level the density of states, per eV and atom and averaged over about 0.1 eV, is highest (0.97) at the lower end of that range. Within 1.5 eV of the Fermi level it is lowest (0.26) at −0.80 eV.", "The remaining notes are on the crystal's structure and ground state.", "The crystal lies 16 meV per atom above another structure of this formula, one built by analogy with a form of Ni₂Te₃Se, in space group C2/m."]}, "run_times": {"this_property": ["Our DFT code, r²SCAN+rVV10 single point with density of states (12 atoms, 252 k-points, 1,200-point k-mesh for the density of states): 31 s on 16 vCPUs (AMD EPYC)."]}}